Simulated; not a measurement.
{"formula": "EuC6", "space_group": "P6_3/mmc", "property": "surface energy and work function", "of": {"face": "(0 0 0 1)", "terminations": ["6 C, with Eu at 2.38 Å beneath it as cut", "Eu, with 6 C at 2.39 Å beneath it as cut"]}, "method": {"name": "r²SCAN on a slab", "program": "dft", "known_error": "In our r²SCAN tests on four faces of Fe and Ni, work functions were 0.25 to 1.0 eV too low, and Fe's mean surface energy matched measurement; other magnets' are untested."}, "notes": ["The slab was started in the crystal's magnetic order, and no other was tried at the face.", "The surface stress is rough: in our test on one face of a metal, it went from 0.8 to 1.9 N/m with the mesh and the thickness.", "The moments are sizes, for each element's outermost atoms, however deep those lie. Each is within a sphere whose radius is about 0.4 of its atom's shortest bond, so a change in that bond at the face changes the value by that alone.", "The cut breaks 37.2 Eu–C (2.78 Å) bonds per nm², for the two new faces together.", "The slab's two sides differ, so its energy and stress are their means, and any pair of numbers is in the order of the terminations.", "The slab is bare and stoichiometric. A learned potential (PET-OMat) chose its cut and starting positions, from which r²SCAN relaxed it, with its middle held. A reconstruction may have been missed, and no other thickness was tried.", "The remaining notes are on the crystal's structure and ground state.", "r²SCAN puts Eu's filled 4f levels too high, which narrows the gap of a compound of divalent Eu or closes it, and its volume can be 5% too small.", "r²SCAN can choose the wrong magnetic order in a metal."], "structure": {"cell": {"a": 4.316, "c": 9.551}, "sites": [["Eu", "2c", "1/3", "2/3", 0.25], ["C", "12i", 0.3335, 0, 0]], "relaxed_in": "r²SCAN", "starting_structure": "a calculated one from the Materials Project", "slab": {"atoms": 28, "thickness_A": 19.1, "surface_cell": {"a": 4.32, "b": 4.32, "gamma": 120.0}}}, "values": {"mean_surface_energy_J_per_m2": 0.45, "work_function_eV": [3.58, 2.88], "mean_tensile_surface_stress_averaged_over_directions_N_per_m": 1.8, "outer_atoms_move_out_from_slab_middle_A": [{"C": 0.07}, {"Eu": -0.03}], "moment_within_spheres_of_topmost_atoms_μB": [{"Eu": 6.8}, {"Eu": 6.88}], "their_moment_within_spheres_in_the_crystal_μB": [{"Eu": 6.79}, {"Eu": 6.79}]}, "ground_state": {"method": "r²SCAN", "program": "dft", "energy_above_hull_meV_per_atom": 0, "magnetic_order": "antiferromagnetic"}, "notes_on_the_results": {"notes": ["Another cut of this face gives 0.44 J/m², as the mean of its two sides."]}, "run_times": {"this_property": ["The learned potential PET-OMat, first guess at the structure, which DFT may not use (28 atoms): 10 s on 4 vCPUs (AMD EPYC).", "The learned potential PET-OMat, screening and relaxations of candidate slabs, 2 runs: 6.4 min (at most 96 atoms, 4 faces) and 14 min (at most 200 atoms, 7 faces) on 16 vCPUs (AMD EPYC).", "r²SCAN relaxation in a fixed cell, 2 runs (28 atoms, 81 k-points, spin-polarised, cell with vacuum): 35 s (5 steps) and 52 s (6 steps) on 16 vCPUs.", "r²SCAN single point, 3 runs (28 atoms, spin-polarised): from 28 s (676 k-points) to 77 s (169 k-points, cell with vacuum) on 16 vCPUs, summing to 2.9 min.", "Together these used 6.7 vCPU-hours.", "These runs were for 2 cuts of its faces together."]}}